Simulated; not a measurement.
{"formula": "La2SnN", "space_group": "Cccm", "property": "orbital make-up of the electronic states", "method": {"name": "r²SCAN+rVV10, with Löwdin's projections of the states", "program": "our DFT code", "known_error": "In our tests on 61 crystals, our DFT code and VASP agreed within 0.05 eV on a centre and 1 point on a share nine times in ten, but another choice of orbitals often changes a share by 10 to 60% of itself, and typically moves a centre by 0.1 eV, or by 0.3 for an early metal's d and 0.7 for a metal's p."}, "notes": ["Our DFT code projects the states on free atoms' orbitals, made orthogonal by Löwdin's method, and our own script averages over energy, so counts and shares are approximate.", "A shell's centre is the mean energy of the middle 80% of its filled states, over all its element's atoms, and its marks are the means around their 10% and 90% points. Its count includes its share of the bonds, so a formally empty shell has one too.", "What a shell has below the lowest energy that is counted, as in the 2s bands of N, O and F, is left out, so its count can be short.", "Energies are from the Fermi level, and states are counted down to −12 eV, or −17 for Sn 5s. A shell may have gaps between its marks, so its centre is a mean and needn't be a level. Weight in a distant band can pull a mark far out, and the centre too.", "Densities of states are of both spins, and are converged to about 5%, except beside narrow peaks and in dips. Those at the Fermi level are averaged over about 0.1 eV, so beside a steep edge they take in its tail.", "The rest of the states lies in shells that aren't named, such as most elements' outer s, or in no orbital, as between the atoms. Most metals' empty p shells aren't projected on, so their neighbours' counts and shares take in part of that weight.", "The d shell of La is wide enough to take in part of the neighbours' states, so its weight in the filled states and at the Fermi level can be too high.", "The f shell of La is empty in the free atom, so its count is mixed in from other states, and its weight in the filled states and at the Fermi level depends much on the projection.", "These states are calculated without spin–orbit coupling, which would split Sn 5p."], "structure": {"cell": {"a": 5.403, "b": 14.114, "c": 5.989}, "sites": [["La", "8l", 0.207, 0.9007, 0], ["Sn", "4e", 0.25, 0.25, 0], ["N", "4a", 0, 0, 0.25]], "relaxed_in": "r²SCAN+rVV10", "starting_structure": "a calculated one from the Alexandria database"}, "values": {"filled_shells": {"La 5d": {"electrons_per_atom": 1.7, "centre_eV": -2.41, "lower_mark_eV": -5.0, "upper_mark_eV": -0.6}, "La 4f": {"electrons_per_atom": 0.2, "centre_eV": -2.11, "lower_mark_eV": -3.5, "upper_mark_eV": -0.5}, "Sn 5s": {"electrons_per_atom": 1.5, "centre_eV": -6.85, "lower_mark_eV": -7.4, "upper_mark_eV": -5.4}, "Sn 5p": {"electrons_per_atom": 2.8, "centre_eV": -1.37, "lower_mark_eV": -2.7, "upper_mark_eV": -0.5}, "N 2p": {"electrons_per_atom": 3.7, "centre_eV": -2.94, "lower_mark_eV": -3.4, "upper_mark_eV": -2.0}}, "states_at_the_fermi_level_per_eV_per_atom": 0.38, "mean_states_per_eV_per_atom_in_ranges_from_the_fermi_level": {"−1.5 to 0 eV": 0.54, "−0.3 to 0 eV": 0.35, "0 to 0.3 eV": 0.67, "0 to 1.5 eV": 0.6}, "shares_at_the_fermi_level_percent": {"La 5d": 48, "Sn 5p": 31, "La 4f": 5, "N 2p": 3, "Sn 5s": 2, "the rest": 11}, "states_at_the_fermi_level_per_eV_per_atom_of_its_element": {"La 5d": 0.36, "La 4f": 0.039, "Sn 5s": 0.023, "Sn 5p": 0.46, "N 2p": 0.049}}, "ground_state": {"method": "r²SCAN+rVV10", "program": "our DFT code", "energy_above_hull_meV_per_atom": 136, "magnetic_order": "none"}, "notes_on_the_results": {"notes": ["Within 1.5 eV of the Fermi level the density of states, per eV and atom and averaged over about 0.1 eV, is highest (0.98) at +0.30 eV. It stays above half of that from +0.08 to +0.58 eV. Within 1.5 eV of the Fermi level it is lowest (0.32) at −0.40 eV."]}, "run_times": {"this_property": ["Our DFT code, r²SCAN+rVV10 single point with density of states (8 atoms, 294 k-points, 1,859-point k-mesh for the density of states): 23 s on 16 vCPUs (AMD EPYC)."]}}